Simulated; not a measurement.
{"formula": "V3Ga", "space_group": "Pm-3n", "property": "sound speeds, the Debye temperature, and rough estimates of the thermal conductivity", "method": {"name": "Christoffel's equation for sound, starting from the crystal as relaxed in vdW-DF-cx", "program": "VASP 6.6.1", "run_in": "vdW-DF-cx", "by_quantity": ["Debye temperature, longitudinal speed of sound, transverse speed of sound: vdW-DF-cx, from the elastic constants"], "in_general": "The elastic constants, from strained cells in the ground state's own method, give the speeds and the Debye temperature. Cahill's model gives the conductivity of a glass, and Slack's formula a rough one for the crystal, with no scattering calculated and the anharmonicity guessed from Poisson's ratio. In our test on 51 measured crystals, with r²SCAN's elastic constants, Slack's was typically off by a factor of 2.6, either way. The ground state's own program gives the stresses. Our own scripts fit the elastic constants to them, and apply the published formulas."}, "values": {"longitudinal_sound_speed_of_a_polycrystal_in_km/s": 5.46, "shear_sound_speed_of_a_polycrystal_in_km/s": 1.61, "Debye_mean_of_the_sound_speeds_in_km/s": 1.84, "highest_sound_speed_in_any_direction_in_km/s": 5.46, "lowest_sound_speed_in_any_direction_in_km/s": 1.61, "acoustic_impedance_of_a_polycrystal_in_MRayl": 38.2, "Debye_temperature_from_the_elastic_constants_in_K": 231, "least_lattice_thermal_conductivity_at_300_K_by_Cahill's_model_in_W/(m_K)": 0.76, "lattice_thermal_conductivity_at_300_K_by_Slack's_formula_in_W/(m_K)": null}, "structure": {"cell": {"a": 4.729}, "sites": [["V", "6c", 0.25, 0, 0.5], ["Ga", "2a", 0, 0, 0]], "relaxed_in": "vdW-DF-cx", "starting_structure": "a calculated one from the Materials Project"}, "notes_on_the_results": {"notes": ["Sound, from the elastic constants by VASP's vdW-DF-cx: in a polycrystal 5.46 km/s lengthwise and 1.61 in shear, from a bulk modulus of 184 GPa, a shear modulus of 18.2 GPa and a density of 6.99 g/cm³. Its acoustic impedance is 38.2 MRayl.", "The three waves' speeds in km/s are 5.46, 1.61 and 1.61 along a. Over all directions they range from 1.61 to 5.46.", "Debye temperature: 231 K, from a mean speed of 1.84 km/s, which is over the single crystal's directions and weights the slowest waves most.", "Cahill's model gives 0.76 W/(m K) at 300 K for the conductivity that its lattice would have as a glass, which is roughly the least that it could have.", "In vdW-DF-cx it is a metal, whose electrons carry and scatter heat, so Slack's estimate is left out."]}, "run_times": {"this_calculation": ["The learned potential PET-OMat, finite-difference Hessian to precondition DFT's relaxation, 2 runs (8 atoms): 8 s each on 4 vCPUs (Intel Xeon).", "VASP, vdW-DF-cx relaxation in a fixed cell for the elastic constants, 2 runs (8 atoms, 14×14×14 k-mesh, 4 steps): 18 to 21 min each on 16 vCPUs (AMD EPYC).", "Together these used 10 vCPU-hours."]}}